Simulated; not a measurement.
{"formula": "CsGaTiO4", "space_group": "Cm", "property": "electric field gradients and quadrupole couplings", "method": {"name": "r²SCAN", "program": "dft", "known_error": "In our tests on 74 crystals, 83 quadrupole couplings of various elements lay typically 10% from the measured ones, and within 25% four times in five, though small ones can be far off."}, "notes": ["The gradients are for atoms at rest. Vzz is the tensor's principal value of largest size. A coupling is the size of eQVzz/h, for the isotope's tabulated quadrupole moment Q (Stone, IAEA, INDC(NDS)-0833, 2021). A site's number counts its element's sites in the structure's order.", "The remaining notes are on the crystal's structure and ground state.", "In a wide-gap oxide of Ti, V, Nb, Ta, Mo or W, the gap in r²SCAN is typically 0 to 15% below the measured edge of absorption, by our tests."], "caution": "The crystal's structure or ground state is in some doubt; see the notes after the results.", "values": {"sites": {"Cs1": {"Vzz_1e21_V_per_m2": 8.06, "asymmetry": 0.56, "isotope": "133Cs", "quadrupole_coupling_size_MHz": 0.669, "highest_NQR_line_MHz": 0.139}, "Cs2": {"Vzz_1e21_V_per_m2": 4.74, "asymmetry": 0.24, "isotope": "133Cs", "quadrupole_coupling_size_MHz": 0.393, "highest_NQR_line_MHz": 0.084}, "Ga": {"Vzz_1e21_V_per_m2": -3.39, "asymmetry": 0.47, "Vzz_axis": "towards a neighbouring O", "isotope": "69Ga", "quadrupole_coupling_size_MHz": 14.0, "highest_NQR_line_MHz": 7.26}, "Ti": {"Vzz_1e21_V_per_m2": 2.34, "asymmetry": 0.32, "isotope": "49Ti", "quadrupole_coupling_size_MHz": 14.0, "highest_NQR_line_MHz": 2.97}, "O1": {"Vzz_1e21_V_per_m2": 10.9, "asymmetry": 0.14, "isotope": "17O", "quadrupole_coupling_size_MHz": 6.78, "highest_NQR_line_MHz": 2.02}, "O2": {"Vzz_1e21_V_per_m2": 1.71, "asymmetry": 0.31, "isotope": "17O", "quadrupole_coupling_size_MHz": 1.06, "highest_NQR_line_MHz": 0.312}, "O3": {"Vzz_1e21_V_per_m2": 5.34, "asymmetry": 0.11, "isotope": "17O", "quadrupole_coupling_size_MHz": 3.3, "highest_NQR_line_MHz": 0.989}, "O4": {"Vzz_1e21_V_per_m2": 5.17, "asymmetry": 0.04, "isotope": "17O", "quadrupole_coupling_size_MHz": 3.2, "highest_NQR_line_MHz": 0.96}, "O5": {"Vzz_1e21_V_per_m2": 4.87, "asymmetry": 0.07, "isotope": "17O", "quadrupole_coupling_size_MHz": 3.01, "highest_NQR_line_MHz": 0.903}}}, "structure": {"cell": {"a": 11.415, "b": 9.436, "c": 5.694, "beta": 120.33}, "sites": [["Cs", "2a", 0, 0, 0], ["Cs", "2a", 0.4207, 0, 0.9087], ["Ga", "4b", 0.1251, 0.312, 0.6321], ["Ti", "4b", 0.293, 0.3073, 0.3043], ["O", "2a", 0.6005, 0, 0.6004], ["O", "2a", 0.7798, 0, 0.2951], ["O", "4b", 0.171, 0.2374, 0.3896], ["O", "4b", 0.2551, 0.2468, 0.9726], ["O", "4b", 0.4624, 0.2635, 0.5661]], "relaxed_in": "r²SCAN", "starting_structure": "a guess, made by putting other elements into another crystal's structure, and relaxing or resizing it with learned potentials"}, "ground_state": {"method": "r²SCAN", "program": "dft", "energy_above_hull_meV_per_atom": 0, "magnetic_order": "none"}, "notes_on_the_results": {"notes": ["By Löwdin's projections, Ga's p orbital along the axis of Vzz holds 0.43 electrons, and the two across it 0.44 each on average. These counts move charge from anions to cations, so they compare only between sites with like neighbours, and to about 0.03 electron. In our tests an imbalance of under 0.2 electron followed the gradient poorly.", "The remaining notes are on the crystal's structure and ground state.", "The crystal's relaxation moved far from the starting structure."]}, "run_times": {"this_property": ["r²SCAN single point with electric field gradients (14 atoms, 168 k-points): 23 s on 16 vCPUs (Intel Xeon).", "r²SCAN single point (14 atoms, 168 k-points): 25 s on 16 vCPUs (Intel Xeon).", "Together these used 13 vCPU-minutes."]}}